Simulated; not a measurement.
{"formula": "ZnGeAs2", "space_group": "I-42d", "property": "the gap in a hybrid that is tuned to an exact condition in this crystal", "method": {"name": "an optimally tuned hybrid, starting from the crystal as relaxed in r²SCAN", "program": "Our DFT code; Quantum ESPRESSO 7.5 and the patched development version 8.0dev_s227 for the tuning; Wannier90 4.0.3", "run_in": "an optimally tuned hybrid with spin–orbit coupling", "in_general": "It is a PBE-based variant of Wing et al.'s hybrid (arXiv:2012.03278). Exact exchange has a share 1/ε∞ at long range. At short range it is tuned until removing an electron from a valence Wannier function costs its level's depth. Elements beyond Ni bring spin–orbit coupling. On 16 simple solids' measured cells, ours missed measured gaps by 0.13 eV on average, 0.4 at worst, allowing for omitted zero-point motion. Quantum ESPRESSO gives the energies, Wannier90 the function, pydefect the images' term and our DFT code the bands. Our own scripts find the share and the function's level and spread, and take spin–orbit coupling and off-mesh edges from a simpler hybrid.", "caveats": ["With r²SCAN's permittivity in place of a hybrid's, this version's gaps lay 0.1 eV under the published method's on average in 16 solids, and 0.3 eV under at most."]}, "notes": ["The crystal as relaxed in r²SCAN was calculated, with no atom moved, in a hybrid based on PBE whose share of exact exchange changes smoothly with the distance between electrons, from one value to another, and is half-way at 1.3 Å. That distance, set by a range parameter of 0.2 per bohr, is held fixed. Quantum ESPRESSO and Wannier90 tuned the share, and our DFT code gave the bands."], "structure": {"cell": {"a": 5.672, "c": 11.203}, "sites": [["Zn", "4a", 0, 0, 0], ["Ge", "4b", 0, 0, 0.5], ["As", "8d", 0.2509, 0.25, 0.125]], "relaxed_in": "r²SCAN", "starting_structure": "a measured one from the Crystallography Open Database"}, "values": {"band_gap_by_the_optimally_tuned_hybrid_in_eV": 0.9, "excess_of_the_least_direct_gap_over_the_band_gap_by_the_optimally_tuned_hybrid_in_eV": 0, "tuned_share_of_exact_exchange_at_short_range_in_%": 24.1, "spread_of_the_Wannier_function_that_it's_tuned_on_in_Å²": 3.91}, "notes_on_the_results": {"notes": ["At long range the share is 7.4%, the inverse of the electronic permittivity, which by perturbation theory in r²SCAN is 13.6, the mean of the principal values 13.4, 13.4 and 13.9.", "The share at short range was tuned on a Wannier function of the topmost isolated valence bands (5 per formula unit). Of the functions nearest to As, which make up 74% of the levels near the valence top, it had the highest mean level in a first trial. Its centre is at As, and its spread is 3.91 Å².", "In exact theory, taking an electron out of the highest filled level costs just that level's depth. A solid's bands are too spread out to show whether a hybrid obeys this, so it is asked of the function. In a cell of 40 atoms, with 0.16 eV added for the hole's periodic images, taking the electron out cost 0.02 eV more than the depth at a share of 23%, and 0.04 eV less than the depth at a share of 27%. A straight line through those gives the tuned share, 24.1%. An error of a tenth in the images' term would move that by 1.2 points.", "Band gap in the tuned hybrid, with spin–orbit coupling: 0.90 eV, direct, at Γ. Without the coupling the band gap is 0.99 eV."]}, "run_times": {"this_calculation": ["Our DFT code, r²SCAN DFPT permittivity and Born charges with their ground state (8 atoms, 200 k-points, 4,320-point non-uniform k-mesh for the field's response in a reduced basis): 23 min on 32 vCPUs (Intel Xeon).", "pydefect, image-charge correction: 2 s on 4 vCPUs (Intel Xeon).", "Our DFT code, PBE-based global hybrid single point (8 atoms, 75 k-points): 27 s on 16 vCPUs (AMD EPYC).", "Our DFT code, PBE-based global hybrid single point with band energies (8 atoms, 75 k-points, bands at 2 k-points): 27 s on 16 vCPUs (AMD EPYC).", "Our DFT code, range-separated hybrid single point (8 atoms, 75 k-points): 16 s on 16 vCPUs (AMD EPYC).", "Our DFT code, r²SCAN+SOC single point with band energies (8 atoms, 75 k-points, with a search for the band edges over many further k-points): 2.5 min on 16 vCPUs (Intel Xeon).", "Our DFT code, PBE-based global hybrid+SOC single point (8 atoms, 75 k-points): 2.2 min on 16 vCPUs (AMD EPYC)."]}}